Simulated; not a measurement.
{"formula": "In3Cr2Br9", "space_group": "P3m1", "property": "Bader charges", "method": {"name": "r²SCAN+U+rVV10 (U = 1 eV on Cr), with Bader's analysis of the density", "program": "our DFT code", "known_error": "In our tests on over 100 crystals, our DFT code's and VASP's mean charges of an element differed by 0.01 e in the median, and by about 0.3 e at most, in perchlorates, where our DFT code's match a calculation with all the electrons."}, "notes": ["A Bader charge is not an oxidation state: in a salt it's usually smaller, and in an alloy it also counts how the atoms share the space.", "Our own script averages the atoms' charges, and gives any maximum of the density on a bond between two like atoms of a non-metal or metalloid to those atoms.", "The remaining notes are on the crystal's structure and ground state.", "In our tests on five chlorides and bromides, the gap in r²SCAN with a U was up to 1.5 eV too narrow.", "r²SCAN+U+rVV10 can choose the wrong magnetic order, or give one to a crystal that really has none."], "caution": "The crystal's structure or ground state is in some doubt; see the notes after the results.", "structure": {"cell": {"a": 7.222, "c": 18.107}, "sites": [["In", "1a", 0, 0, 0], ["In", "1a", 0, 0, 0.3906], ["In", "1b", "1/3", "2/3", 0.4995], ["In", "1b", "1/3", "2/3", 0.8908], ["In", "1c", "2/3", "1/3", 0.1742], ["In", "1c", "2/3", "1/3", 0.6741], ["Cr", "1a", 0, 0, 0.6109], ["Cr", "1a", 0, 0, 0.7892], ["Cr", "1b", "1/3", "2/3", 0.1116], ["Cr", "1b", "1/3", "2/3", 0.2881], ["Br", "3d", 0.1591, 0.8409, 0.6993], ["Br", "3d", 0.1735, 0.8265, 0.1991], ["Br", "3d", 0.496, 0.504, 0.035], ["Br", "3d", 0.4958, 0.5042, 0.3639], ["Br", "3d", 0.8371, 0.1629, 0.5347], ["Br", "3d", 0.8373, 0.1627, 0.8645]], "relaxed_in": "r²SCAN+U+rVV10 (U = 1 eV on Cr)", "starting_structure": "a guess, made by putting other elements into another crystal's structure, and relaxing or resizing it with learned potentials"}, "values": {"mean_charges_e": {"In": 0.77, "Cr": 1.47, "Br": -0.58}, "mean_basin_volumes_Å3": {"In": 31.3, "Cr": 9.9, "Br": 32.8}}, "ground_state": {"method": "r²SCAN+U+rVV10", "program": "our DFT code", "energy_above_hull_meV_per_atom": 37, "magnetic_order": "ferrimagnetic", "kind_of_order_is_decided_in_this_method": false}, "notes_on_the_results": {"notes": ["The remaining notes are on the crystal's structure and ground state.", "The crystal's structure is within 0.1 Å of space group P6_3mc.", "The crystal's relaxation began in space group P6_3/m with 28 atoms in the primitive cell, and didn't keep that symmetry.", "The magnetic order is undecided, since the lowest states are too close to rank with confidence."]}, "run_times": {"this_property": ["Our DFT code, r²SCAN+U+rVV10 single point with Bader charges (28 atoms, 50 k-points, spin-polarised): 2.1 min on 16 vCPUs (Intel Xeon)."]}}